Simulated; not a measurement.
{"step": "As–As + H₂O → As–OH + H–As", "site": "one of the stack's own As–As bonds", "place": "1.5 Å into the GaAs from interface 2, the lower As-terminated (001) face of GaAs under Al₂O₃", "stack": "Al₂O₃ on As-terminated GaAs(001)", "series": ["the reactions of one bond (at As4–As5, one of the stack's own As–As bonds) in a stack of Al₂O₃ on As-terminated GaAs(001), by the reagent"], "model": "The clean cell has 242 atoms and is 11.3 × 11.3 Å in the plane. It repeats 19 Å of GaAs and 12 Å of amorphous Al₂O₃, with no vacuum. The cell is a periodic stack of 19 Å of GaAs(001), at its own r²SCAN lattice in the plane, and 12 Å of amorphous Al₂O₃, of about 3.1 g/cm³. The channel's two faces have 12 As–Al and 4 As–H bonds, and 4 As–As between their own atoms. The film has just enough oxygen to close every shell. The learned potentials NEP89 and PET-MAD melted the film and cooled it over about 110 ps, with restraints that kept the faces' chosen bonds, the layers and a small dipole, and kept it from crystallising. It was chosen from several such quenches for a clean gap and a weak field in the channel, in r²SCAN. r²SCAN made and undid 24 defects in it, to let it settle, and relaxed its atoms and its period. A real interface has many local structures, and this is only one model. Its faces' As was allowed to bond to the film's metal but not to O, which sets a large dipole. Eight As atoms there are threefold. In HSE06 the film's bands, and probably its defects' levels with them, lie 1.0 eV lower against the channel than on a cation-terminated (001) face, and the barrier for electrons is 0.4 eV in place of 1.4. Measured barriers are nearer the latter.", "method": "Plane-wave PAW DFT in our DFT code, with waves that fade out about a cutoff of 510 eV and end at 561, the one k-point (¼, ¼, ¼) and 0.01 eV of Gaussian smearing. A model of springs sketched routes for this step, with its possible partners and the sides from which they meet. A learned potential followed those, and proposed 3 routes. The meta-GGA r²SCAN took a single point at each one's top, and relaxed the ends of the lowest 2, with all atoms free in a fixed lattice. It ran a climbing-image nudged elastic band of five inner images on 2 of them, and the one with about the lowest top is given, with a preference for the named bonds and for low ends. The screened hybrid HSE06 then relaxed that route's ends and band again. The values in the double range-separated hybrid HISS are single points on HSE06's structures. The values in r²SCAN+rVV10 and the GGA RPBE are single points on r²SCAN's structures. The periodic images of each stage's fitted dipole are removed by this study's own model of layered dielectrics. Every functional's start, top and end were solved with a search for lower electronic states. This is one step at one site of one model, and another mechanism can be lower. The energies have no vibrations, tunnelling or temperature.", "known_errors": "Against 10 measured activation energies of H₂'s reaction with dangling bonds and of the H's loss, with zero-point terms, HSE06 was 0.35 eV off on average (16% of their size). That missed our marks, but beat predicting no change between like cases. The others' mean misses were: HISS 0.36 eV (17%), r²SCAN 0.39 eV (18%). At the Si and Ge of a channel, its barriers counted from H₂ in the gas were on average 0.33 eV too low (21%), and its energies to free an H atom 0.48 eV too high (18%). Some of the measured barriers count from H₂ dissolved in the oxide, which could move that first error by 0.1 eV (6%) either way. Those are all in Si, SiGe, SiC or SiO₂, and no other material's, passivant's or step's energy was checked. In 162 cases drawn at random, a wider search from another seed found a top over 0.1 eV lower in r²SCAN for 11, by up to 1.05 eV (65% of its barrier). In 124 cases, VASP's r²SCAN barrier on the same structures differed by 0.01 eV on average (0.9%).", "notes": ["In HSE06 the molecule starts bonded to Al209, 1.07 eV under the separated parts, so the barrier from the start includes freeing it from there.", "In HSE06 and r²SCAN an atom over 5 Å away moves by over 0.4 Å between the ends, so the energies may include a change in the stack itself.", "In r²SCAN the path passes a well of at least 0.35 eV, so it is more than one step, and only one of its tops was climbed."], "conventions": "The reaction energy is the end's less the start's. Each is this route's own local minimum, with the reactants or the products side by side, and their lowest form can lie well under it. Atoms keep their numbers in the clean stack, but for added ones and the site's own H, which follow those, and z runs across the layers. Each near atom is given in one periodic image, so a bond may cross the cell's edge. An IAO charge is an atom's charge in our DFT code's intrinsic atomic orbitals.", "bonds_in_HSE06": {"broken": ["As4–As5", "As4–Al224", "O158–Al231", "Al209–O243", "O243–H245"], "formed": ["As4–O243", "As5–H245", "O148–Al163", "O172–Al190", "Al224–O243"]}, "barrier_eV": {"HSE06": 2.77, "HISS": 2.87, "r²SCAN": 2.6, "r²SCAN+rVV10": 2.59, "RPBE": 2.44}, "reverse_barrier_eV": {"HSE06": 1.54, "HISS": 1.68, "r²SCAN": 1.45, "r²SCAN+rVV10": 1.45, "RPBE": 1.31}, "reaction_energy_eV": {"HSE06": 1.23, "HISS": 1.2, "r²SCAN": 1.14, "r²SCAN+rVV10": 1.14, "RPBE": 1.13}, "eV over the neutral site alone and H₂O in the gas": {"start": {"HSE06": -1.07, "HISS": -1.22, "r²SCAN": -1.29, "r²SCAN+rVV10": -1.5, "RPBE": -0.34}, "top": {"HSE06": 1.69, "HISS": 1.66, "r²SCAN": 1.31, "r²SCAN+rVV10": 1.09, "RPBE": 2.1}, "end": {"HSE06": 0.15, "HISS": -0.02, "r²SCAN": -0.15, "r²SCAN+rVV10": -0.36, "RPBE": 0.79}}, "agreement_of_the_functionals": {"spread_of_the_barrier": "0.43 eV, or 16% of HSE06's barrier", "all_give_the_reaction_energy_one_sign": true}, "paths": {"HSE06": {"distance_along_it_angstrom": [0.0, 1.43, 2.27, 4.43, 6.8, 9.44, 11.38], "uncorrected_energy_eV": [0.0, 0.37, 0.83, 1.58, 2.77, 1.53, 1.22], "lengths_angstrom": {"As4–As5": [2.5, 2.49, 2.44, 3.38, 3.45, 4.55, 4.67], "As4–Al224": [2.42, 2.43, 2.43, 2.43, 2.4, 3.03, 3.18], "As4–O243": [3.33, 3.15, 3.23, 3.28, 2.02, 2.01, 1.91], "As5–H245": [2.51, 1.94, 1.51, 1.72, 1.55, 1.52, 1.53], "O148–Al163": [2.6, 2.34, 2.29, 2.63, 2.08, 2.01, 1.97], "O158–Al231": [2.17, 2.32, 2.18, 2.18, 2.81, 2.94, 2.92], "O172–Al190": [2.9, 2.78, 2.78, 2.94, 2.7, 2.7, 2.1], "Al209–O243": [1.91, 1.85, 1.76, 1.77, 2.39, 3.47, 3.85], "Al224–O243": [3.49, 3.23, 3.29, 3.4, 2.7, 1.79, 1.75], "O243–H245": [0.97, 1.03, 2.01, 2.78, 2.38, 2.3, 2.32]}}, "r²SCAN": {"distance_along_it_angstrom": [0.0, 2.65, 5.3, 7.56, 9.95, 12.23, 14.35], "uncorrected_energy_eV": [0.0, 0.35, 0.0, 1.26, 2.6, 1.53, 1.14], "lengths_angstrom": {"As4–As5": [2.51, 2.47, 2.51, 3.34, 3.47, 4.5, 4.67], "As4–Al224": [2.42, 2.42, 2.42, 2.43, 2.4, 2.98, 3.18], "As4–O243": [3.32, 3.19, 3.31, 3.29, 2.06, 2.05, 1.92], "As5–H245": [2.51, 1.51, 2.5, 1.75, 1.56, 1.52, 1.53], "O148–Al163": [2.6, 2.43, 2.62, 2.64, 2.07, 2.02, 1.98], "O158–Al231": [2.15, 2.12, 2.16, 2.17, 2.79, 2.93, 2.92], "O172–Al190": [2.9, 2.85, 2.91, 2.95, 2.71, 2.73, 2.12], "Al209–O243": [1.9, 1.77, 1.9, 1.77, 2.51, 3.4, 3.83], "Al224–O243": [3.48, 3.33, 3.47, 3.39, 2.64, 1.8, 1.75], "O243–H245": [0.98, 2.95, 0.98, 2.86, 2.38, 2.31, 2.31]}}}, "hydrogen's_vibrations_in_r²SCAN": {"moving_atoms_with_all_others_held": ["H245"], "harmonic_modes_per_cm": {"start": [473, 1078, 3360], "top": [508, 815, 1665], "end": [492, 913, 2094]}, "note": "The top's unstable mode needs atoms that are held here, so it isn't among these, and the top's zero-point term keeps a mode too many.", "zero_point_energy_to_add_eV": {"barrier": {"H": -0.119, "D": -0.084}, "reverse_barrier": {"H": -0.032, "D": -0.022}, "reaction_energy": {"H": -0.088, "D": -0.062}}}, "rates": {"about": "Estimates as (kT/h) exp(−barrier/kT), with any zero-point term above, and with no entropy or tunnelling. They are for atoms that already lie as at that end, so the supply of a reactant isn't in them. A barrier under 0.15 eV has none, nor has a path with no top between its ends, or an end that is held or that lies over a dip. The isotope ratio is from the harmonic partition functions of the modes above. An error of 0.1 eV is a factor of 18 at 125 °C, and of 6 at 400 °C.", "forward at 125 °C": {"log10_per_second": {"HSE06": -20.6, "HISS": -21.9, "r²SCAN": -18.5, "r²SCAN+rVV10": -18.4, "RPBE": -16.5}, "spread_in_decades": 5.4, "rate_over_that_with_D_for_every_moving_H": 2.7}, "forward at 400 °C": {"log10_per_second": {"HSE06": -6.7, "HISS": -7.4, "r²SCAN": -5.4, "r²SCAN+rVV10": -5.4, "RPBE": -4.2}, "spread_in_decades": 3.2, "rate_over_that_with_D_for_every_moving_H": 1.7}, "reverse at 125 °C": {"log10_per_second": {"HSE06": -6.2, "HISS": -7.9, "r²SCAN": -5.0, "r²SCAN+rVV10": -5.0, "RPBE": -3.3}, "spread_in_decades": 4.6, "rate_over_that_with_D_for_every_moving_H": 1.3}, "reverse at 400 °C": {"log10_per_second": {"HSE06": 1.9, "HISS": 0.8, "r²SCAN": 2.5, "r²SCAN+rVV10": 2.5, "RPBE": 3.6}, "spread_in_decades": 2.8, "rate_over_that_with_D_for_every_moving_H": 1.1}}, "electrons_in_HSE06": {"gap of GaAs, eV": 1.25, "start": {"iao_charges": {"O243": -0.66, "H244": 0.35, "H245": 0.38, "As4": -0.15, "As5": -0.15}}, "top": {"iao_charges": {"O243": -0.74, "H244": 0.35, "H245": -0.01, "As4": 0.2, "As5": -0.12}, "localised orbitals over the valence edge of GaAs": [{"eV": 1.03, "spin": "both", "filling": 0.0, "largest_shares": {"As4": 0.25, "Ga15": 0.11, "O243": 0.08, "H245": 0.05}}]}, "end": {"iao_charges": {"O243": -0.72, "H244": 0.36, "H245": -0.01, "As4": 0.17, "As5": -0.19}}}, "ends_in_HSE06": {"start": [{"atom": "O243", "bonds_angstrom": {"H245": 0.974, "H244": 1.011, "Al209": 1.909}, "bond_angles_degrees": [106.8, 114.4, 115.1]}, {"atom": "H244", "bonds_angstrom": {"O243": 1.011}}, {"atom": "H245", "bonds_angstrom": {"O243": 0.974}}, {"atom": "As4", "bonds_angstrom": {"Al224": 2.417, "Ga15": 2.493, "As5": 2.496, "Ga10": 2.549}, "bond_angles_degrees": [92.6, 108.0, 111.3, 111.4, 114.3, 117.7]}, {"atom": "As5", "bonds_angstrom": {"Ga14": 2.488, "As4": 2.496, "Ga13": 2.583}, "bond_angles_degrees": [101.6, 102.6, 104.4]}], "end": [{"atom": "O243", "bonds_angstrom": {"H244": 0.978, "Al224": 1.746, "As4": 1.91}, "bond_angles_degrees": [114.1, 119.9, 120.5]}, {"atom": "H244", "bonds_angstrom": {"O243": 0.978}}, {"atom": "H245", "bonds_angstrom": {"As5": 1.528}}, {"atom": "As4", "bonds_angstrom": {"O243": 1.91, "Ga15": 2.428, "Ga10": 2.454}, "bond_angles_degrees": [90.7, 94.8, 113.2]}, {"atom": "As5", "bonds_angstrom": {"H245": 1.528, "Ga14": 2.462, "Ga13": 2.558}, "bond_angles_degrees": [75.8, 81.4, 113.9]}]}, "near_atoms_in_HSE06_angstrom": {"start": {"H245": [-1.85, 1.25, -0.95], "As5": [0.54, 0.8, -0.32], "As4": [-1.24, -0.93, -0.11], "O243": [-2.32, 1.9, -1.5], "Ga14": [2.32, -0.05, 1.19], "Ga15": [-0.27, -2.89, 1.08], "H244": [-2.26, 2.79, -1.02], "Ga13": [-0.5, 2.79, 0.96], "As23": [1.01, -1.52, 2.61], "Al224": [-1.33, -1.3, -2.49], "O198": [0.9, -1.32, -2.95], "As18": [-2.0, 1.43, 2.41], "O235": [-1.03, 0.27, -3.24], "Al211": [2.58, -1.09, -2.18], "Al179": [0.76, 0.69, -3.43], "Ga10": [-3.37, -0.11, 1.04], "Ga29": [-0.53, -0.02, 3.82], "O130": [0.07, 2.49, -3.21], "H108": [2.57, 2.91, -0.77], "Al209": [-1.76, 1.92, -3.33], "O240": [2.64, 0.52, -3.04], "O227": [-1.32, -3.08, -2.9], "O116": [-3.18, -1.42, -2.84], "As2": [-1.59, 4.71, -0.28], "O158": [-3.58, 1.24, -3.65], "As20": [-1.92, -4.24, 2.35], "Al162": [-4.39, -0.12, -2.83], "As1": [-5.26, 0.6, -0.51], "Al221": [-3.18, -3.12, -3.45], "O148": [-2.63, 3.57, -3.49], "Al154": [-2.23, 5.04, -2.59], "Al214": [-4.39, 2.95, -3.73], "Al163": [-1.25, 3.88, -5.68], "Al231": [-3.36, 1.1, -5.81], "Al190": [-0.58, 2.84, -8.66], "O172": [-1.33, 5.53, -9.43]}, "top, those over 0.1 Å from the start": {"H245": [0.0, 0.0, 0.0], "As5": [0.93, 1.18, -0.41], "As4": [-1.78, -0.95, -0.23], "O243": [-1.94, 0.88, -1.07], "Ga14": [2.41, 0.13, 1.2], "Ga15": [-0.28, -2.68, 1.08], "H244": [-2.45, 1.49, -0.51], "Ga13": [-0.57, 2.82, 0.79], "As23": [1.02, -1.34, 2.58], "Al224": [-1.44, -1.3, -2.58], "As18": [-2.03, 1.39, 2.31], "O235": [-0.98, 0.19, -3.36], "Ga10": [-3.66, -0.15, 1.14], "Al209": [-1.71, 1.83, -3.25], "O116": [-3.24, -1.4, -2.96], "As2": [-2.44, 3.91, -0.45], "O158": [-3.52, 1.39, -3.21], "As20": [-1.92, -4.18, 2.25], "Al162": [-4.39, -0.07, -2.67], "As1": [-5.41, 0.64, -0.45], "O148": [-2.43, 3.62, -3.71], "Al163": [-1.4, 3.85, -5.51], "Al231": [-3.25, 1.07, -5.99], "O172": [-1.31, 5.38, -9.36]}, "end, those over 0.1 Å from the start": {"H245": [-0.02, 0.13, 0.44], "As5": [0.88, 1.1, -0.32], "As4": [-2.43, -2.18, -0.02], "O243": [-1.46, -0.91, -1.06], "Ga15": [-0.48, -3.04, 1.13], "H244": [-0.8, -0.4, -0.55], "Ga13": [-0.67, 2.8, 0.8], "As23": [0.89, -1.53, 2.5], "Al224": [-1.24, -1.15, -2.78], "O198": [0.9, -1.18, -3.02], "As18": [-2.04, 1.27, 2.29], "O235": [-0.95, 0.48, -3.31], "Al211": [2.56, -0.9, -2.18], "Al179": [0.83, 0.89, -3.53], "Ga10": [-3.56, -0.37, 1.2], "Ga29": [-0.61, -0.1, 3.8], "O130": [0.11, 2.64, -3.21], "H108": [2.61, 2.91, -0.9], "Al209": [-1.68, 2.09, -3.47], "O240": [2.68, 0.67, -3.1], "O227": [-1.23, -2.92, -3.07], "O116": [-3.11, -1.23, -3.06], "As2": [-2.49, 3.78, -0.56], "O158": [-3.45, 1.55, -3.13], "As20": [-2.01, -4.5, 2.41], "Al162": [-4.31, 0.03, -2.69], "As1": [-5.29, 0.54, -0.4], "Al221": [-3.15, -2.99, -3.46], "O148": [-2.37, 3.82, -3.8], "Al154": [-2.21, 5.14, -2.56], "Al163": [-1.38, 4.05, -5.49], "Al231": [-3.25, 1.19, -6.03], "Al190": [-0.68, 3.23, -8.76], "O172": [-1.29, 5.15, -9.36]}}, "other_routes_in_r²SCAN": ["Its top lies 0.25 eV over the given one's, and in it As5–As6 also breaks, As5–H108 also breaks, As4–As5 doesn't change as named and As6–H108 also forms."], "run_times": ["r²SCAN relaxation in our DFT code (242 atoms): 146 s on 16 vCPUs (AMD EPYC).", "r²SCAN single point with a search for lower states in our DFT code, 4 runs (242 to 245 atoms): 100 to 219 s each on 32 vCPUs (AMD EPYC).", "sketches of the reaction's routes from a model of springs: 3 s on 2 vCPUs (Intel Xeon).", "searches for saddles and their ends with a learned potential, and not DFT (245 atoms): 107 s on one shared H100.", "r²SCAN single point in our DFT code, 3 runs (245 atoms): 68 to 203 s each on 16 vCPUs (AMD EPYC, Intel Xeon, Intel Xeon Platinum 8259CL).", "r²SCAN relaxation of a reaction's end in our DFT code, 4 runs (245 atoms): 186 to 486 s each on 16 vCPUs (AMD EPYC, Intel Xeon, Intel Xeon 6975P-C).", "r²SCAN elastic band in our DFT code, 2 runs (245 atoms): 1,524 to 1,690 s each on 32 vCPUs (AMD EPYC).", "HSE06 relaxation in our DFT code (242 atoms): 32 s on one H200.", "HSE06 single point with a search for lower states in our DFT code (242 atoms): 48 s on one H200.", "HSE06 relaxation of a reaction's end in our DFT code, 2 runs (245 atoms): 423 to 482 s each on 32 vCPUs (AMD EPYC 9755, Intel Xeon).", "HSE06 elastic band in our DFT code (245 atoms): 190 s on one H100.", "HSE06 single point with a search for lower states in our DFT code, 3 runs (245 atoms): 47 to 48 s each on one H100.", "HISS single point with a search for lower states in our DFT code, 3 runs (245 atoms): 62 to 65 s each on one H100.", "HISS single point with a search for lower states in our DFT code (242 atoms): 74 s on one H200.", "RPBE single point with a search for lower states in our DFT code, 4 runs (242 to 245 atoms): 91 to 152 s each on 32 vCPUs (AMD EPYC, AMD EPYC 9755, Intel Xeon).", "r²SCAN+rVV10 single point with a search for lower states in our DFT code, 4 runs (242 to 245 atoms): 139 to 352 s each on 32 vCPUs (AMD EPYC, Intel Xeon).", "r²SCAN displacements of hydrogen in our DFT code, 3 runs (245 atoms): 239 to 380 s each on 16 vCPUs (AMD EPYC, Intel Xeon 6975P-C)."]}